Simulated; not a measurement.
{"formula": "K4Au2SbP", "space_group": "Amm2", "property": "Mössbauer parameters", "of": {"nucleus": "197Au"}, "method": {"name": "r²SCAN+rVV10", "program": "dft", "known_error": "Those of linear gold(I) were 11 to 38% too small, and those of square-planar gold(III) up to 1.9 mm/s off, most of all where the measured one is near zero."}, "notes": ["Spin–orbit coupling is left out, which can move the gradients at and beside Au and Sb. In our tests it moved some heavy elements' by next to nothing, and Bi's in Bi₂Se₃ by over half.", "The line was fitted to shifts from −1.47 to +2.45 mm/s, so one outside that range may be further off.", "The remaining notes are on the crystal's structure and ground state.", "Without spin–orbit coupling, a narrow gap in r²SCAN+rVV10 of a compound of Sb, Te, Hg or Tl can be too wide as well as too narrow."], "values": {"sites": {"Au": {"isomer_shift_mm_per_s": null, "quadrupole_splitting_mm_per_s": -5.58, "Vzz_1e21_V_per_m2": -52.6, "asymmetry": 0.07, "Vzz_axis": "along its bonds to P and Sb"}}}, "structure": {"cell": {"a": 6.347, "b": 10.052, "c": 7.595}, "sites": [["K", "4d", 0, 0.1654, 0], ["K", "4e", 0.5, 0.1764, 0.3121], ["Au", "4c", 0.2657, 0, 0.6799], ["Sb", "2a", 0, 0, 0.4089], ["P", "2b", 0.5, 0, 0.9266]], "relaxed_in": "r²SCAN+rVV10", "starting_structure": "a calculated one from the Open Quantum Materials Database"}, "ground_state": {"method": "r²SCAN+rVV10", "program": "dft", "energy_above_hull_meV_per_atom": 7, "magnetic_order": "none"}, "notes_on_the_results": {"notes": ["The parameters are for atoms at rest. Velocities are for the γ ray of 77.3 keV. The splitting has the sign of eQVzz, for the ground level's tabulated quadrupole moment Q of +547 mb (Stone, IAEA, INDC(NDS)-0833, 2021).", "At Au the isomer shift comes out as +3.72 mm/s.", "By Löwdin's projections in the DFT code, Au's d orbitals hold 9.76 electrons, and dxy + dx²−y² − (dxz + dyz)/2 − dz² is +0.17, with z along the axis of Vzz. These counts move charge from anions to cations, so they compare only between sites with like neighbours, and to about 0.03 electron. A positive imbalance makes Vzz more positive, but uneven p orbitals, which aren't counted, often outweigh it.", "The isomer shift is against a source in Pt, from the density at the nucleus by a straight line that is fitted to the measured shifts of 12 sites. It misses those by nearly a fifth of their range, so the shift isn't given as a value."]}, "run_times": {"this_property": ["r²SCAN+rVV10 single point with electric field gradients (8 atoms, 150 k-points): 37 s on 4 vCPUs (Intel Xeon).", "r²SCAN+rVV10 single point (8 atoms, 150 k-points): 35 s on 4 vCPUs (Intel Xeon).", "Together these used 4.8 vCPU-minutes."]}}